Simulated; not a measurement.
{"formula": "Rb3DySc2Se6", "space_group": "C2/m", "property": "electric field gradients and quadrupole couplings", "method": {"name": "r²SCAN+rVV10", "program": "our DFT code", "known_error": "In our tests on 74 crystals, 83 quadrupole couplings of various elements lay typically 10% from the measured ones, and within 25% four times in five, though small ones can be far off."}, "notes": ["The gradients are for atoms at rest. Vzz is the tensor's principal value of largest size. A coupling is the size of eQVzz/h, for the isotope's tabulated quadrupole moment Q (Stone, IAEA, INDC(NDS)-0833, 2021). A site's number counts its element's sites in the structure's order.", "Any hyperfine field from the 4f moments of Dy is left out.", "The remaining notes are on the crystal's structure and ground state.", "Dy is calculated as trivalent, with its 4f electrons held in the core, so their moment and levels are left out. Its PAW file is pslibrary's, regenerated with an added f projector that was set by agreement with VASP.", "The gap in r²SCAN+rVV10 is typically 20 to 30% too narrow, by our tests."], "values": {"sites": {"Rb1": {"Vzz_1e21_V_per_m2": -6.91, "asymmetry": 0.02, "isotope": "87Rb", "quadrupole_coupling_size_MHz": 22.3, "highest_NQR_line_MHz": 11.1}, "Rb2": {"Vzz_1e21_V_per_m2": -6.8, "asymmetry": 0.01, "isotope": "87Rb", "quadrupole_coupling_size_MHz": 21.9, "highest_NQR_line_MHz": 11.0}, "Dy": {"Vzz_1e21_V_per_m2": null}, "Sc": {"Vzz_1e21_V_per_m2": 0.25, "asymmetry": 0.23, "Vzz_axis": "at 51° to its shortest bond (to Se)", "isotope": "45Sc", "quadrupole_coupling_size_MHz": 1.32, "highest_NQR_line_MHz": 0.28}, "Se1": {"Vzz_1e21_V_per_m2": -2.92, "asymmetry": 0.41}, "Se2": {"Vzz_1e21_V_per_m2": -2.89, "asymmetry": 0.33}}}, "structure": {"cell": {"a": 7.035, "b": 12.182, "c": 8.206, "beta": 106.63}, "sites": [["Rb", "2a", 0, 0, 0], ["Rb", "4g", 0, 0.3365, 0], ["Dy", "2d", 0, 0.5, 0.5], ["Sc", "4h", 0, 0.167, 0.5], ["Se", "4i", 0.2185, 0, 0.69], ["Se", "8j", 0.2362, 0.3276, 0.6914]], "relaxed_in": "r²SCAN+rVV10", "starting_structure": "a calculated one from the Alexandria database"}, "ground_state": {"method": "r²SCAN+rVV10", "program": "our DFT code", "energy_above_hull_meV_per_atom": 6, "magnetic_order_without_4f_moments": "none"}, "notes_on_the_results": {"notes": ["In 10²¹ V/m², Vzz comes out as +3.53 (asymmetry 0.11) at Dy. That isn't given as a value, since the 4f electrons are frozen as a round shell, which leaves out their own gradient."]}, "run_times": {"this_property": ["Our DFT code, r²SCAN+rVV10 single point with electric field gradients (12 atoms, 108 k-points): 9 s on 16 vCPUs (Intel Xeon)."]}}